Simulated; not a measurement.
{"formula": "K2Mg2InCl7", "space_group": "I4/mmm", "property": "relaxed structure and formation energy", "method": {"name": "r²SCAN+rVV10", "program": "dft"}, "notes": ["A learned potential took the relaxation's first steps, and DFT finished it. No distortion of lower symmetry was looked for, except any that an order of spins or orbitals brings, so the crystal may be unstable against one.", "The hull is built from a list of measured and predicted phases of these elements, in the same method. Most of those were relaxed by a learned potential and then loosely by DFT, which in a few left the potential's cell as it was.", "A label such as Cl1 counts that element's sites, in the structure's order.", "The formation energy is relative to bcc K, hcp Mg, fcc In and Cl₂ molecules.", "Our list of phases has no other structure of this formula, so none was compared.", "The gap of a halide in r²SCAN+rVV10 is typically 25 to 35% too narrow, by our tests."], "values": {"formation_energy_eV_per_atom": -2.048, "energy_above_hull_meV_per_atom": 30, "cohesive_energy_eV_per_atom": 3.49, "band_gap_eV": 4.43, "gap_is_direct": false, "least_direct_gap_eV": 4.49, "density_g_per_cm3": 2.66, "volume_Å3_per_atom": 25.52, "magnetic_order": "none", "dimensions_of_bonding": 3, "is_polar": false, "nearest_neighbours_Å": {"Mg–Cl": 2.45, "K–Cl": 3.06, "In–Cl": 3.47}, "neighbours": {"K": "9 Cl (1 at 3.06, 4 at 3.27 and 4 at 3.50 Å)", "Mg": "6 Cl (1 at 2.45, 4 at 2.46 and 1 at 2.52 Å) [MgCl₆ octahedron]", "In": "12 Cl (8 at 3.47 and 4 at 3.48 Å) [InCl₁₂ cuboctahedron]", "Cl1": "2 Mg at 2.52 Å (180° apart) and 4 In at 3.48 Å", "Cl2": "1 Mg at 2.45 Å and 5 K (1 at 3.06 and 4 at 3.50 Å)", "Cl3": "2 Mg at 2.46 Å (176° apart), 2 K at 3.27 Å and 2 In at 3.47 Å"}, "lowest_mixture_of_other_formulas": [{"formula": "KMgCl3", "space_group": "Pnma", "share_of_atoms": 0.833, "formation_energy_eV_per_atom": -2.292, "structure_is_from": "Alexandria"}, {"formula": "In7Cl9", "space_group": "Pa-3", "share_of_atoms": 0.148, "formation_energy_eV_per_atom": -1.137, "structure_is_from": "the Materials Project"}, {"formula": "In", "share_of_atoms": 0.018}], "energy_above_that_mixture_meV_per_atom": 30}, "structure": {"cell": {"a": 4.922, "c": 25.278}, "sites": [["K", "4e", 0, 0, 0.182], ["Mg", "4e", 0, 0, 0.4001], ["In", "2a", 0, 0, 0], ["Cl", "2b", 0, 0, 0.5], ["Cl", "4e", 0, 0, 0.3031], ["Cl", "8g", 0, 0.5, 0.0967]], "relaxed_in": "r²SCAN+rVV10", "before_relaxation": {"source": "a calculated one from the Alexandria database", "space_group": "I4/mmm", "cell": {"a": 5.014, "c": 25.708}, "sites": [["K", "4e", 0, 0, 0.1825], ["Mg", "4e", 0, 0, 0.4005], ["In", "2a", 0, 0, 0], ["Cl", "2b", 0, 0, 0.5], ["Cl", "4e", 0, 0, 0.3043], ["Cl", "8g", 0, 0.5, 0.0967]]}}, "notes_on_the_results": {"notes": ["Through its 6 Cl, Mg shares faces with 4 In, and corners with 5 Mg (Mg–Cl–Mg 176 to 180°). Through its 12 Cl, In shares faces with 8 Mg and 4 In, and corners with 4 In. That count leaves out K.", "No moments survive from a start with parallel spins.", "The band gap is indirect, from the zone-boundary point k = (0.5, 0, 0.5) to the zone-boundary point k = (0, 0, 1). The least direct gap lies at the zone-boundary point k = (0.5, 0, 0.5). Here k is in the reciprocal axes of the conventional cell."], "on_the_method": {"known_error": "On compounds with a large volume per atom in our tests, it missed measured formation enthalpies by 0.06 eV per atom and volumes by 1.7% on average. Its competing phases and elements may have used any of our builds. Put on one zero, their energies agreed within 0.13 meV per atom in nine of ten, but about one magnetic run in fifty ended in another state."}}, "run_times": {"relaxation_and_ground_state": ["The learned potential PET-MAD, first guess at the structure, which DFT may not use (12 atoms): 11 s on 4 vCPUs (AMD EPYC).", "r²SCAN+rVV10 single point (12 atoms, 49 k-points, spin-polarised): 7 s on 4 vCPUs (AMD EPYC).", "r²SCAN+rVV10 relaxation (12 atoms, 49 k-points, 7 steps): 21 s on 4 vCPUs (AMD EPYC).", "r²SCAN+rVV10 relaxation (12 atoms, 128 k-points, 2 steps): 4 s on 16 vCPUs (AMD EPYC).", "r²SCAN+rVV10 single point with band energies (12 atoms, 49 k-points, bands at 50 k-points): 3 s on 16 vCPUs (AMD EPYC).", "r²SCAN+rVV10 single point with band energies, 2 runs (12 atoms, 49 k-points): 7 s (bands at 23 k-points) and 7 s (bands at 27 k-points) on 4 vCPUs (AMD EPYC).", "Together these used 5.4 vCPU-minutes."]}}